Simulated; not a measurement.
{"formula": "C15H15Br2NO4", "space_group": "P-1", "property": "refractive index and optical absorption", "method": {"name": "r²SCAN+rVV10 by independent particles, moved to HSE06's gap, without excitons, local fields, phonons or spin–orbit coupling", "program": "dft", "known_error": "In our tests on three crystals of molecules or rare-gas atoms the refractive index was 6 to 9% too high, partly because their relaxed cells are denser than the measured ones."}, "notes": ["Local fields, which are strong in a molecule or a molecular ion, would lower the index most along its bonds, and can halve the birefringence, though they hardly changed a carbonate's.", "The onsets rest on HSE06's gap, which is too narrow in such crystals, and leave out excitons, which lower a real edge and so take back much of that error, or reverse it. In our two tests, that gap lay 0.3 and 0.4 eV above the measured edge of absorption.", "Coordinates of k are in the reciprocal axes of the conventional cell.", "The remaining notes are on the crystal's structure and ground state.", "In a crystal of molecules, the gap in r²SCAN+rVV10 was typically 35 to 45% narrower than by G₀W₀ in our tests."], "values": {"refractive_index_at_long_wavelengths": 1.74, "electronic_permittivity": 3.04, "refractive_index_at_589_nm": 1.79, "refractive_index_at_589_nm_by_polarisation": {"at 18° from a": 1.53, "nearly perpendicular to the ac plane": 1.86, "at 22° from c": 1.95}, "birefringence_at_long_wavelengths": 0.364, "birefringence_at_589_nm": 0.419, "abbe_number": 20, "onset_of_direct_absorption_at_1_per_μm_eV": 4.03, "onset_above_band_gap_eV": 0.0, "onset_of_direct_absorption_at_10_per_μm_eV": 4.05, "direct_absorption_at_589_nm_per_μm": 0, "efficiency_of_an_ideal_solar_cell_0.5_μm_thick_by_direct_absorption_percent": 0.0}, "structure": {"cell": {"a": 6.872, "b": 10.629, "c": 11.43, "alpha": 99.59, "beta": 94.57, "gamma": 104.61}, "sites": [["C", "2i", 0.0646, 0.2941, 0.2395], ["C", "2i", 0.0753, 0.7682, 0.9716], ["C", "2i", 0.0927, 0.1701, -0.0081], ["C", "2i", 0.1194, 0.6834, 0.0592], ["C", "2i", 0.1405, 0.5348, 0.3229], ["C", "2i", 0.2057, 0.4046, 0.45], ["C", "2i", 0.217, 0.6173, 0.4305], ["C", "2i", 0.2196, 0.9496, 0.3868], ["C", "2i", 0.2254, 0.3, 0.5038], ["C", "2i", 0.2469, 0.7601, 0.4593], ["C", "2i", 0.2679, 0.868, 0.9553], ["C", "2i", 0.2599, 0.5367, 0.5132], ["C", "2i", 0.3008, 0.3302, 0.6245], ["C", "2i", 0.3371, 0.5654, 0.6337], ["C", "2i", 0.3558, 0.4612, 0.6882], ["H", "2i", -0.0192, 0.6089, 0.0662], ["H", "2i", 0.0417, 0.1054, 0.9043], ["H", "2i", 0.0901, 0.5567, 0.239], ["H", "2i", 0.1318, 0.1119, 0.0553], ["H", "2i", 0.1452, 0.9802, 0.4631], ["H", "2i", 0.152, 0.9715, 0.306], ["H", "2i", 0.1762, 0.7457, 0.1473], ["H", "2i", 0.1832, 0.1995, 0.4542], ["H", "2i", 0.2273, 0.2469, -0.0164], ["H", "2i", 0.2391, 0.9273, 0.8902], ["H", "2i", 0.2332, 0.6337, 0.0307], ["H", "2i", 0.3309, 0.934, 1.0411], ["H", "2i", 0.3802, 0.8167, 0.9265], ["H", "2i", 0.3813, 0.9996, 0.405], ["H", "2i", 0.3809, 0.6665, 0.6829], ["O", "2i", 0.0022, 0.6694, 0.8578], ["O", "2i", 0.0713, 0.185, 0.253], ["O", "2i", 0.1873, 0.8082, 0.3653], ["O", "2i", 0.3164, 0.8279, 0.5575], ["N", "2i", 0.1328, 0.4059, 0.3326], ["Br", "2i", 0.3263, 0.1878, 0.6984], ["Br", "2i", 0.4629, 0.5039, 0.8524]], "relaxed_in": "r²SCAN+rVV10", "starting_structure": "a measured one from the Crystallography Open Database"}, "ground_state": {"method": "r²SCAN+rVV10", "program": "dft", "energy_above_hull_meV_per_atom": 241, "magnetic_order": "none"}, "notes_on_the_results": {"notes": ["Every transition is moved up by 0.74 eV, which makes the least direct gap 4.03 eV, as in HSE06. That is also its band gap.", "The transition across r²SCAN+rVV10's least direct gap, at the zone-boundary point k = (−0.5, 0.5, 0.5), is allowed: its Kane energy 2|p|²/m is 1.07 eV, as a mean over polarisations.", "Some polarisation reaches 1 per μm at 4.03 eV, and at 4.30 eV all of them do, a spread of 0.27 eV. The first polarisation lies at 33° from c and the last at 24° from a, 88° apart.", "Up to 11 eV, the mean ε₂, smoothed by 0.1 eV, has 6 peaks, of which the lowest in energy and the most prominent are 2.6 at 4.4 eV, 4.0 at 5.3 eV, 1.1 at 7.4 eV and 1.8 at 8.4 eV."]}, "run_times": {"this_property": ["HSE06 single point with band energies (74 atoms, 12 k-points, bands at 6 k-points): 47 s on 32 vCPUs (Intel Xeon).", "r²SCAN+rVV10 single point with independent-particle optics (74 atoms, 24 k-points, 12-point k-mesh for the optics, 304 bands, k·p interpolation between the k-points): 40 s on 16 vCPUs (AMD EPYC).", "r²SCAN+rVV10 single point with independent-particle optics (74 atoms, 24 k-points, 1 k-point for the optics, 106 empty bands): 30 s on 16 vCPUs (AMD EPYC).", "Together these used 44 vCPU-minutes."]}}